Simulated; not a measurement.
{"what": "Modifying a surface, as before an etch: added H, on bare InP(110)", "coverage": "8 H atoms in the cell, which is 5.4 per nm², or 4/3 for each (1×1) cell of the unreconstructed face", "series": "The coverage changes, through 2, 4, 6, 8, 12, 16, 18 and 24 in the cell.", "method": "Plane-wave PAW DFT in our DFT code, with a smooth cutoff centred on 570 eV, a Γ-centred 3×3 mesh, a dipole correction, and Gaussian smearing of 0.02 eV, extrapolated to zero. Slabs and gases were relaxed in r²SCAN+rVV10. RPBE, rev-vdW-DF2 and HSE06 are single points on the r²SCAN+rVV10 structures and lattice, and of those only rev-vdW-DF2 has dispersion. The cell keeps the untreated lattice, so a modified layer can be strained. Energies have no zero-point, thermal or spin–orbit terms, and none is a barrier. Each slab's energy had a search for lower electronic states, spin-polarised ones included (a lighter one in HSE06). Each gas is the lowest of a few shapes, in each functional's own lowest spin, which needn't be the measured ground state.", "starting_surface": "In₃₀P₃₀, over 147.0 Å². The slab was cut from the bulk crystal, with 5 atomic layers and a bare, relaxed back. The lowest 2 are held.", "search": "Basin hopping with short anneals, on the learned potentials PET-MAD-XS and PET-MAD-S (1.6), which have no spin, tried 7,307 structures, with the added atoms on the surface, in its bonds and beneath it. From the lowest, 200 more were tried on another learned potential. The lowest structures on like materials and with other added elements were also tried here, first on a learned potential. The surface's own atoms could move, but none was added or lost. A structure didn't count if a molecule had come off (but for a hydride that hydrogen bonds hold), if two like added atoms had bonded, if one lay among the held atoms, or if it stood over 6 Å above the starting top. DFT calculated 18 of them and relaxed 15, with PET-MAD-S choosing the optimiser's steps. The lowest in this cell needn't be the real surface's form, nor one that it can reach.", "known_errors": "This kind's check against measurements passed for structures, and missed for energies and levels. In r²SCAN+rVV10, 25 bond lengths of adatoms on metals, Si and Ge were off by a mean 1.3% (0.03 Å), and the commonest site was right in all 30 layers, though for I on Ni(100) the lowest structure was a rebuilt one, and not the measured overlayer. It overbound H, O, Cl and I on metals by a mean 12% of the bond to the free atom (0.41 eV in 14 cases, against a mark of 8%), and by 28% in the four with a halogen. On those 14, rev-vdW-DF2 erred by 12% and RPBE by 5%. They take the lowest calculated coverage, which can be below the measured one. In r²SCAN+rVV10, eight changes of a work function, ionisation energy or electron affinity were off by a mean 38% (0.51 eV, against a mark of 25%), and 11 of 12 measured signs were right. The largest error was 87% (2.6 eV), for O on diamond, where the search found a rebuilt layer that the real surface needn't have. No binding energy was checked on a semiconductor. Against nine measured enthalpies of reactions among main-group gases, the bare electronic energies were off by a mean 2% (0.16 eV) in r²SCAN+rVV10, 8% in RPBE, 5% in rev-vdW-DF2 and 2% in HSE06. Against four of tungsten's fluorides, which also lack spin–orbit coupling, r²SCAN+rVV10 overbound by a mean 7% (0.9 eV). Removal energies haven't been checked against measurements, and aren't etch rates. They can jump by several eV between coverages, with how well the hole heals. Of about 1,600 whose remaining atoms another calculation also reached, a fifth were over 10% lower with the rest in its lowest known form. RPBE's removal energies can be far below the others'. In one test each on Si, TiN and HfO₂, relaxing the slabs in RPBE at its own volume raised them by 1, 5 and 19% (up to 0.65 eV), which closed under a fifth of that difference. A second search, twice as hard and from another seed, ended over 0.05 eV a cell above or below the first in 3 of 78 plain overlayers, and in 33 of 76 rebuilt layers. Those 33 differed by a median 3% of the mean reaction energy (0.04 eV), and four by over 10%. On the same structures and one k-point, VASP differed from our DFT code by a mean 0.7% in both 173 reaction energies (0.01 eV) and 100 removal energies (0.03 eV). Lower structures can still have been missed. A rebuilt layer's shift of levels depends on the structure that its search ended in, which all the methods share. In 76 such layers a second search moved it by a mean 22% (0.24 eV) in r²SCAN+rVV10, and by up to 2 eV, with a change of sign. It moved 78 plain overlayers' shifts by a mean 4%, and seven of those by 0.05 to 0.5 eV.", "lowest_structure_in_r²SCAN+rVV10": "Back bonds broken in the cell: 0. Added atoms that lie beneath a neighbour: 0. Atoms other than H, N, O, S and halogens that lie over 1.2 Å from the starting places that they best match: 1 In (up to 1.5 Å).", "reaction_energies_eV (negative is downhill)": [{"reaction": "1/2 H₂(g) → H(surface)", "mean_from_the_starting_surface": {"r²SCAN+rVV10": -0.21, "RPBE": -0.09, "rev-vdW-DF2": -0.17, "HSE06": -0.21}, "methods_on_its_sign": "they agree", "mean_from_6_to_8_in_the_cell": {"r²SCAN+rVV10": -0.21, "RPBE": -0.18, "rev-vdW-DF2": -0.27, "HSE06": -0.23}}, {"reaction": "H(g) → H(surface)", "mean_from_the_starting_surface": {"r²SCAN+rVV10": -2.55, "RPBE": -2.38, "rev-vdW-DF2": -2.6, "HSE06": -2.47}, "methods_on_its_sign": "they agree"}], "taking_off_an_atom": {"about": "The energy to take one atom of the surface into the gas, alone or with ligands from within 5 Å. PET-MAD-S ranked up to 12 unlike atoms that have enough within that reach, mostly with only their own and the nearest others, and DFT relaxed what the easiest of those left behind. That had no further search, so each value is an upper bound on its reaction's energy in this cell. A lone atom was taken from a modified site. Bonds and moves are net changes, since a like atom can drop into the hole. Only these products were tried.", "from_this_surface": [{"leaves_as": "InH(g)", "its_unpaired_electrons_in_r²SCAN+rVV10": 0, "energy_eV": {"r²SCAN+rVV10": 3.77, "RPBE": 2.62, "rev-vdW-DF2": 3.13, "HSE06": 3.48}, "methods_on_the_sign": "they agree", "bonds_cut": {"In–P": 3, "P–H": 1}, "net_bonds_gained_by_the_rest": {"In–In": 1, "P–P": 2, "In–P": -1}, "its_ligands": "It had none of its 1 ligand, and took 1 from other atoms.", "atoms_tried": 8, "largest_move_of_the_rest_Å": 2.16}, {"leaves_as": "InH₃(g)", "its_unpaired_electrons_in_r²SCAN+rVV10": 0, "energy_eV": {"r²SCAN+rVV10": 4.12, "RPBE": 3.0, "rev-vdW-DF2": 3.6, "HSE06": 3.89}, "methods_on_the_sign": "they agree", "bonds_cut": {"In–P": 3, "P–H": 2, "In–H": 1}, "net_bonds_gained_by_the_rest": {"In–In": 1, "P–P": 2, "In–P": -1}, "its_ligands": "It had none of its 3 ligands, and took 3 from other atoms.", "atoms_tried": 6, "largest_move_of_the_rest_Å": 2.16}, {"leaves_as": "PH₃(g)", "its_unpaired_electrons_in_r²SCAN+rVV10": 0, "energy_eV": {"r²SCAN+rVV10": 1.59, "RPBE": 0.48, "rev-vdW-DF2": 1.04, "HSE06": 1.32}, "methods_on_the_sign": "they agree", "bonds_cut": {"In–P": 3, "In–H": 2}, "net_bonds_gained_by_the_rest": {"In–In": 2}, "its_ligands": "It had 1 of its 3 ligands, and took 2 from other atoms.", "atoms_tried": 5, "largest_move_of_the_rest_Å": 1.32}], "from_the_starting_surface": [{"leaves_as": "In(g)", "its_unpaired_electrons_in_r²SCAN+rVV10": 1, "energy_eV": {"r²SCAN+rVV10": 5.54, "RPBE": 4.17, "rev-vdW-DF2": 4.62, "HSE06": 5.3}, "methods_on_the_sign": "they agree", "bonds_cut": {"In–P": 3}, "net_bonds_gained_by_the_rest": {"P–P": 2, "In–P": -2}, "atoms_tried": 2, "largest_move_of_the_rest_Å": 1.55, "with_the_rest_in_its_lowest_known_form": {"about": "Another calculation reached a lower structure of the remaining atoms, by taking InO off the surface with added O (1 in the cell). Getting there from this one may take several hops, which weren't calculated.", "energy_eV": {"r²SCAN+rVV10": 5.02, "RPBE": 3.9, "rev-vdW-DF2": 4.41, "HSE06": 4.75}}}]}, "the_modified_layer": {"about": "All in r²SCAN+rVV10, as means over each group. For the surface's own atoms, two numbers are the values before and after the modification. Bonds are judged by distance. A back bond joins two of the starting surface's atoms, other than H and terminal groups, and counts as broken once it's 25% longer or another atom has gone into it. ICOHP (more negative for a stronger covalent bond, and not a bond energy) and the bond order ICOBI come from our DFT code's own, still provisional projection, and compare only between bonds of the same elements. Bader's charges are left out where their basins are in doubt. Löwdin's depend on the projection, and show only trends.", "added_atoms": [{"atoms": "5 H, bonded to 1 P", "height_over_those_Å": 1.09, "Bader_charge_e": -0.49, "Löwdin_charge_e": 0.06, "H–P": {"length_Å": 1.419, "ICOHP_eV": -6.39, "ICOBI": 0.96}}, {"atoms": "3 H, bonded to 1 In", "height_over_those_Å": 1.44, "Bader_charge_e": -0.33, "Löwdin_charge_e": -0.12, "H–In": {"length_Å": 1.727, "ICOHP_eV": -5.09, "ICOBI": 0.9}}], "lowest_and_highest_added_atom_over_the_starting_top_Å": [0.71, 1.34], "mean_distance_to_the_nearest_like_added_atom_Å": {"H": 3.49}, "the_surface's_atoms": [{"atoms": "3 In, bonded to 1 H of the added atoms", "rise_Å": 0.54, "Bader_charge_e": [0.87, 1.0], "change_of_Löwdin_charge_e": -0.11, "back_bonds_an_atom": {"before": 3.0, "kept": 3.0}, "kept_back_bonds": {"to": "P", "length_Å": [2.512, 2.565], "ICOHP_eV": [-4.89, -4.23], "ICOBI": [0.911, 0.771]}}, {"atoms": "5 P, bonded to 1 H of the added atoms", "rise_Å": -0.34, "Bader_charge_e": [-0.82, -0.16], "change_of_Löwdin_charge_e": 0.18, "back_bonds_an_atom": {"before": 3.0, "kept": 3.0}, "kept_back_bonds": {"to": "In", "length_Å": [2.528, 2.595], "ICOHP_eV": [-4.8, -4.17], "ICOBI": [0.915, 0.757]}}], "broken_back_bonds_in_the_cell": 0}, "levels_eV": {"about": "The edges are the highest filled and lowest empty levels on the mesh, from the vacuum over the top face. The whole slab's are often states of its untreated back, so the upper half's take only levels with a third or more of their weight above about the starting slab's middle, and can jump by 1 eV or more as a level crosses that share. They are a thin slab's, which may be surface states, and aren't the bulk's ionisation energy or electron affinity.", "edges": {"r²SCAN+rVV10": {"before": {"whole_slab": [-5.41, -4.01], "upper_half": [-5.41, -4.01]}, "after": {"whole_slab": [-5.07, -3.56], "upper_half": [-5.07, -3.53]}}, "HSE06": {"before": {"whole_slab": [-5.6, -3.83], "upper_half": [-5.6, -3.83]}, "after": {"whole_slab": [-5.22, -3.39], "upper_half": [-5.22, -3.36]}}}, "rise_of_the_vacuum_level_over_the_held_atoms'_potential": {"r²SCAN+rVV10": -0.3, "RPBE": -0.27, "rev-vdW-DF2": -0.29, "HSE06": -0.28}}, "other_structures": {"others_that_r²SCAN+rVV10_relaxed_to_within_0.01_to_0.2_eV_a_cell": 4, "some_with_other_sites_or_bonds (which needn't be the next lowest)": [{"r²SCAN+rVV10_energy_above_this_one_eV_a_cell": 0.04, "added_atoms": "4 H bonded to 1 In; 4 H bonded to 1 P. Broken bonds of the surface's own: 0."}, {"r²SCAN+rVV10_energy_above_this_one_eV_a_cell": 0.29, "added_atoms": "5 H bonded to 1 P; 3 H bonded to 1 In. Broken bonds of the surface's own: 1. New ones: 1."}]}, "structure": {"about": "Relaxed in r²SCAN+rVV10, in Cartesian Å, and without its 36 deepest atoms.", "cell": [[12.486, 0.0, 0.0], [0.0, 11.772, 0.0], [0.0, 0.0, 28.0]], "added": ["H 8.36 10.72 12.12", "H 4.12 10.72 12.12", "H 12.48 10.69 12.09", "H 10.42 2.21 11.57", "H 2.06 2.20 11.57", "H 6.24 2.20 11.55", "H 2.34 8.16 11.49", "H 10.15 8.16 11.49"], "others": ["In 0.00 5.38 11.32", "P 6.24 7.60 10.81", "In 0.00 11.67 10.67", "In 8.34 11.65 10.66", "In 4.14 11.65 10.66", "P 1.98 7.23 10.48", "P 10.51 7.23 10.48", "P 6.24 1.35 10.42", "P 10.41 1.38 10.41", "P 2.08 1.38 10.41", "In 4.27 6.29 10.08", "In 8.22 6.29 10.08", "P 0.00 4.56 8.64", "In 6.24 8.84 8.51", "P 4.14 10.29 8.50", "P 8.34 10.29 8.50", "P 0.00 10.31 8.49", "P 4.16 4.38 8.46", "P 8.33 4.38 8.46", "In 2.05 8.81 8.44", "In 10.44 8.81 8.44", "In 10.51 3.00 8.43", "In 1.98 3.00 8.43", "In 6.24 2.93 8.41"]}, "beyond_DFT": {"method": "The RPA is exact exchange and the random-phase approximation's correlation on PBEsol's orbitals, in our DFT code, as single points without spin on the r²SCAN+rVV10 structures, and rSE adds renormalised single excitations. The slabs have one shifted k-point, or 2×2 where that needed a large correction, and 10 Å or more of vacuum, and the response a cutoff of 200 eV, with our DFT code's own corrections for the mesh and that cutoff. A 2×2 mesh moved three such energies by at most 2%, and six with large corrections by 1 to 22% (about 0.02 eV at most). 400 eV moved three on Si(100) by about 1%. These values haven't been checked against measurements.", "k_mesh": "1×1", "reaction": "1/2 H₂(g) → H(surface)", "mean_from_the_starting_surface_eV": {"RPA": -0.13, "RPA+rSE": -0.14}}, "run_times": ["r²SCAN+rVV10 relaxation of the starting surface in our DFT code, with other functionals' single points (60 atoms): 1,436 s on 16 vCPUs (AMD EPYC 9755).", "r²SCAN+rVV10 relaxations of a gas in our DFT code, with other functionals' single points, 6 runs (1 to 4 atoms): 29 to 690 s each on 8 vCPUs (AMD EPYC, Intel Xeon).", "relaxations with the treatment undone, on the learned potential PET-MAD-S (1.6): 39 s on 16 vCPUs (Intel Xeon).", "r²SCAN+rVV10 relaxations of the surfaces that products leave behind, in our DFT code, with other functionals' single points (59 atoms): 3,367 s on 16 vCPUs (AMD EPYC).", "HSE06 single points in our DFT code, from r²SCAN+rVV10's states, 2 runs (59 to 68 atoms): 3,675 to 3,872 s each on 32 vCPUs (AMD EPYC, AMD EPYC 9755).", "basin hopping on the learned potentials PET-MAD-XS and PET-MAD-S (1.6), 2 runs (68 atoms): 738 to 814 s each on 16 vCPUs (AMD EPYC, Intel Xeon).", "random changes to structures, with no calculation: 5 s on 4 vCPUs (AMD EPYC).", "relaxations with a learned potential, and not DFT, 3 runs (68 atoms): 1 to 16 s each on one shared H100.", "r²SCAN+rVV10 relaxations of a coverage's candidates in our DFT code, with other functionals' single points (68 atoms): 2,436 s on 16 vCPUs (AMD EPYC).", "r²SCAN+rVV10 relaxations of the surfaces that products leave behind, in our DFT code, with other functionals' single points, 2 runs (66 atoms): 1,468 to 3,783 s each on 32 vCPUs (AMD EPYC 9755, Intel Xeon).", "HSE06 single points in our DFT code, from r²SCAN+rVV10's states (66 atoms): 51 s on one H100.", "the RPA on PBEsol's orbitals, in our DFT code, 3 runs (2 to 68 atoms): 11 to 60 s each on one H100."]}